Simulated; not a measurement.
{"formula": "HfAu2", "space_group": "I4/mmm", "property": "surface energy and work function", "of": {"face": "(1 1 0)", "termination": "HfAu2, with HfAu2 at 2.51 Å beneath it as cut"}, "method": {"name": "r²SCAN on a slab", "program": "dft", "known_error": "In our r²SCAN tests, work functions were 0.2 eV too low on average and up to 0.7 (37 faces of 16 crystals), and five elements' mean surface energies within 21% of measurement; compounds' are untested."}, "notes": ["The surface stress is rough: in our test on one face of a metal, it went from 0.8 to 1.9 N/m with the mesh and the thickness.", "The cut breaks 18.3 Hf–Au (2.91 Å), 9.1 Au–Au (2.90 Å) and 9.1 Hf–Hf (3.55 Å) bonds per nm², for the two new faces together.", "The slab is bare and stoichiometric. A learned potential (PET-OMat) chose its cut and starting positions, from which r²SCAN relaxed it. A reconstruction may have been missed, and no other thickness was tried.", "The values leave out spin–orbit coupling."], "caution": "Some of these results are doubtful; see the notes after them.", "values": {"surface_energy_J_per_m2": 1.2, "work_function_eV": 4.5, "tensile_surface_stress_averaged_over_directions_N_per_m": 3.5, "outer_atoms_move_out_from_slab_middle_A": {"Hf": -0.03, "Au": 0.03}}, "structure": {"cell": {"a": 3.553, "c": 8.723}, "sites": [["Hf", "2a", 0, 0, 0], ["Au", "4e", 0, 0, 0.3325]], "relaxed_in": "r²SCAN", "starting_structure": "a calculated one from the Materials Project", "slab": {"atoms": 15, "thickness_A": 12.6, "surface_cell": {"a": 5.02, "b": 5.03, "gamma": 119.9}}}, "ground_state": {"method": "r²SCAN", "program": "dft", "energy_above_hull_meV_per_atom": 0, "magnetic_order": "ferromagnetic", "kind_of_order_is_decided_in_this_method": false}, "notes_on_the_results": {"notes": ["The slab loses the crystal's weak moments, of up to 0.09 μB, so its energy is counted from the crystal without them. A run can lose moments even where they would lower its energy, so a slab with moments may be lower.", "The remaining notes are on the crystal's structure and ground state.", "The magnetic order is undecided, since the lowest states are too close to rank with confidence. DFT often gives a metal weak moments that the real one lacks, so this one's may not be real."]}, "run_times": {"this_property": ["The learned potential PET-OMat, first guess at the structure, which DFT may not use (3 atoms): 9 s on 4 vCPUs (AMD EPYC).", "The learned potential PET-OMat, screening and relaxations of candidate slabs, 3 runs (at most 96 atoms): from 18 s (1 face) to 54 s (12 faces) on 16 vCPUs (AMD EPYC), summing to 96 s.", "r²SCAN relaxation in a fixed cell, 6 runs (spin-polarised, cell with vacuum): from 23 s (12 atoms, 121 k-points, 4 steps) to 56 s (12 atoms, 121 k-points, 5 steps) on 16 vCPUs (AMD EPYC), summing to 3.9 min.", "r²SCAN single point, 2 runs (cell with vacuum): 19 s (15 atoms, 121 k-points) and 19 s (12 atoms, 256 k-points) on 16 vCPUs (AMD EPYC).", "r²SCAN single point, 7 runs: from 29 s (3 atoms, 3,146 k-points) to 90 s (3 atoms, 5,120 k-points, spin-polarised) on 4 vCPUs (AMD EPYC), summing to 5.7 min.", "Together these used 2.0 vCPU-hours.", "These runs were for 3 cuts of its faces together."]}}